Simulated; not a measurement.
{"formula": "Rb2Mn3Se4", "space_group": "Ibam", "property": "altermagnetism and spin splitting", "method": {"name": "r²SCAN+rVV10", "program": "dft", "known_error": "Its classing of a given order agreed with a second analysis for all 137 antiferromagnets in our tests, so it is as sure as the calculated order and structure."}, "notes": ["The remaining notes are on the crystal's structure and ground state.", "Without a U, the gap in r²SCAN+rVV10 of a compound with moments on an open d shell can be several times too narrow.", "r²SCAN+rVV10 can choose the wrong magnetic order, or give one to a crystal that really has none."], "structure": {"cell": {"a": 5.946, "b": 11.679, "c": 14.033}, "sites": [["Rb", "8j", 0.2346, 0.3782, 0], ["Mn", "4a", 0, 0, 0.25], ["Mn", "8g", 0, 0.2601, 0.25], ["Se", "16k", 0.2309, 0.1308, 0.1451]], "relaxed_in": "r²SCAN+rVV10", "starting_structure": "a calculated one from the Materials Project"}, "values": {"is_altermagnet": false, "largest_spin_moment_within_a_sphere_μB": 4.2}, "ground_state": {"method": "r²SCAN+rVV10", "program": "dft", "energy_above_hull_meV_per_atom": 0, "magnetic_order": "antiferromagnetic"}, "notes_on_the_results": {"notes": ["In the calculated order, spins are opposed in all of the Mn2–Mn2 pairs at 2.98 Å and in all of the Mn1–Mn2 pairs at 3.04 Å. An element's sites are numbered as they come in the structure. The real crystal's pattern can be another.", "It isn't an altermagnet, since an inversion takes one spin's atoms to the other's, which makes the two spins' bands the same at every k-point. None of the orders that were searched is one."]}}